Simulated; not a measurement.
{"formula": "PbV(PO4)2", "space_group": "C2/m", "property": "electric field gradients and quadrupole couplings", "method": {"name": "r²SCAN+U (U = 1 eV on V)", "program": "dft", "known_error": "In our tests on 74 crystals, none a known magnet or with a U, 83 quadrupole couplings lay typically 10% from the measured ones, but small ones can be far off, and in four salts with nearly degenerate d orbitals Fe's Mössbauer splittings were mostly 1.6 to 3 times too large."}, "notes": ["The gradients are for atoms at rest. Vzz is the tensor's principal value of largest size. A coupling is the size of eQVzz/h, for the isotope's tabulated quadrupole moment Q (Stone, IAEA, INDC(NDS)-0833, 2021). A site's number counts its element's sites in the structure's order.", "Spin–orbit coupling is left out, which can move the gradients at and beside Pb. In our tests it moved some heavy elements' by next to nothing, and Bi's in Bi₂Se₃ by over half.", "We haven't compared a gradient at Pb with measurement, so the known error doesn't cover it.", "The gradients are those of the magnetic state, whose order, uneven filling of the orbitals or slight distortion can give a site a gradient or an asymmetry that the structure's symmetry forbids. Where it makes a site's atoms differ, the largest is given. An NQR line leaves out the hyperfine field of that order, which would split it.", "The remaining notes are on the crystal's structure and ground state.", "r²SCAN+U can choose the wrong magnetic order, or give one to a crystal that really has none.", "A U can give moments to a compound with one d electron that really has none, as it does the metal SrVO₃, and VO₂, whose ions really pair."], "caution": "Some of these results are doubtful; see the notes after them.", "values": {"sites": {"Pb": {"Vzz_1e21_V_per_m2": -16.6, "asymmetry": 0.36}, "V": {"Vzz_1e21_V_per_m2": 5.59, "asymmetry": 0.98, "isotope": "51V", "quadrupole_coupling_size_MHz": 7.02, "highest_NQR_line_MHz": 1.35}, "P": {"Vzz_1e21_V_per_m2": -2.86, "asymmetry": 0.69}, "O1": {"Vzz_1e21_V_per_m2": 9.19, "asymmetry": 0.03, "isotope": "17O", "quadrupole_coupling_size_MHz": 5.69, "highest_NQR_line_MHz": 1.71}, "O2": {"Vzz_1e21_V_per_m2": 7.64, "asymmetry": 0.26, "isotope": "17O", "quadrupole_coupling_size_MHz": 4.73, "highest_NQR_line_MHz": 1.4}, "O3": {"Vzz_1e21_V_per_m2": 9.1, "asymmetry": 0.34, "isotope": "17O", "quadrupole_coupling_size_MHz": 5.63, "highest_NQR_line_MHz": 1.65}}}, "structure": {"cell": {"a": 8.01, "b": 5.207, "c": 7.432, "beta": 94.33}, "sites": [["Pb", "2a", 0, 0, 0], ["V", "2c", 0, 0, 0.5], ["P", "4i", 0.3671, 0, 0.7145], ["O", "4i", 0.2257, 0, 0.5601], ["O", "4i", 0.3061, 0, 0.9017], ["O", "8j", 0.0265, 0.2564, 0.3102]], "relaxed_in": "r²SCAN+U (U = 1 eV on V)", "starting_structure": "a calculated one from the Open Quantum Materials Database"}, "ground_state": {"method": "r²SCAN+U", "program": "dft", "energy_above_hull_meV_per_atom": 0, "magnetic_order": "antiferromagnetic"}, "notes_on_the_results": {"notes": ["By Löwdin's projections, V's d orbitals hold 3.06 electrons, and dxy + dx²−y² − (dxz + dyz)/2 − dz² is +0.52, with z along the axis of Vzz. These counts move charge from anions to cations, so they compare only between sites with like neighbours, and to about 0.03 electron. A positive imbalance makes Vzz more positive, but uneven p orbitals, which aren't counted, often outweigh it.", "Where the asymmetry is near 1, Vzz's sign and axis say little.", "The remaining notes are on the crystal's structure and ground state.", "The electrons with a U may settle in several states, and this is the lowest that a search found in this cell."]}, "run_times": {"this_property": ["r²SCAN+U single point with electric field gradients (24 atoms, 128 k-points, spin-polarised): 26 s on 16 vCPUs (AMD EPYC).", "r²SCAN+U single point (24 atoms, 128 k-points, spin-polarised): 58 s on 16 vCPUs (Intel Xeon).", "Together these used 22 vCPU-minutes."]}}